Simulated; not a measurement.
{"formula": "SrCoGa4", "space_group": "Pmma", "property": "surface energy and work function", "of": {"face": "(1 0 1)", "termination": "half a plane of Ga, with Sr at 0.77 Å beneath it as cut"}, "method": {"name": "r²SCAN on a slab", "program": "dft", "known_error": "In our r²SCAN tests, work functions were 0.2 eV too low on average and up to 0.7 (37 faces of 16 crystals), and five elements' mean surface energies within 21% of measurement; compounds' are untested."}, "notes": ["The slab has no spin, so any moment that Co would take up at the face is left out.", "The surface stress is rough: in our test on one face of a metal, it went from 0.8 to 1.9 N/m with the mesh and the thickness.", "The cut leaves half of one plane on each side, and a face that ends in a whole plane can have very different values.", "The cut breaks 26.3 Sr–Ga (3.16 to 3.46 Å), 14.3 Ga–Ga (2.79 to 2.97 Å) and 2.4 Co–Ga (2.28 Å) bonds per nm², for the two new faces together.", "The slab is bare and stoichiometric. A learned potential (PET-OMat) chose its cut and starting positions, from which r²SCAN relaxed it. A reconstruction may have been missed, and no other thickness was tried.", "The remaining notes are on the crystal's structure and ground state.", "r²SCAN puts the magnetic metals Cr, Fe and Co too low in energy beside many of their compounds, so one that has been made can seem unstable, most of all where that element is among its competing phases."], "values": {"surface_energy_J_per_m2": 1.13, "work_function_eV": 3.4, "tensile_surface_stress_averaged_over_directions_N_per_m": 0.8, "outer_atoms_move_out_from_slab_middle_A": {"Ga": -0.07}}, "structure": {"cell": {"a": 7.693, "b": 3.963, "c": 7.251}, "sites": [["Sr", "2e", 0.25, 0, 0.396], ["Co", "2e", 0.25, 0, 0.8306], ["Ga", "2a", 0, 0, 0], ["Ga", "2f", 0.25, 0.5, 0.0557], ["Ga", "4j", 0.0733, 0.5, 0.7216]], "relaxed_in": "r²SCAN", "starting_structure": "a calculated one from the Alexandria database", "slab": {"atoms": 48, "thickness_A": 10.6, "surface_cell": {"a": 3.96, "b": 21.14, "gamma": 90.0}}}, "ground_state": {"method": "r²SCAN", "program": "dft", "energy_above_hull_meV_per_atom": 59, "magnetic_order": "none"}, "notes_on_the_results": {"notes": ["Another cut of this face gives 1.14 J/m², as the mean of its two sides."]}, "run_times": {"this_property": ["The learned potential PET-OMat, first guess at the structure, which DFT may not use (12 atoms): 9 s on 4 vCPUs (Intel Xeon).", "The learned potential PET-OMat, screening and relaxations of candidate slabs, 3 runs (at most 112 atoms): from 72 s (1 face) to 6.0 min (13 faces) on 16 vCPUs, summing to 9.2 min.", "r²SCAN relaxation in a fixed cell, 5 runs (cell with vacuum): from 17 s (24 atoms, 50 k-points, 4 steps) to 3.3 min (48 atoms, 20 k-points, 8 steps) on 16 vCPUs, summing to 9.3 min.", "r²SCAN single point, 3 runs: from 49 s (12 atoms, 1,008 k-points) to 2.9 min (24 atoms, 546 k-points) on 4 vCPUs, summing to 5.6 min.", "r²SCAN single point, 7 runs: from 26 s (12 atoms, 1,008 k-points) to 2.8 min (48 atoms, 56 k-points, cell with vacuum) on 16 vCPUs (Intel Xeon), summing to 13 min.", "Together these used 8.7 vCPU-hours.", "These runs were for 5 cuts of its faces together."]}}